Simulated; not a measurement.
{"formula": "Li2Ta4O11", "space_group": "R-3c", "property": "vacancy", "of": {"defect": "Li vacancy", "charge": 0}, "method": {"name": "r²SCAN supercell, relaxed in a fixed cell", "program": "dft", "known_error": "In 25 pure metals the vacancy's energy was 0.3 eV from the measured one on average and up to 1.1 eV off, and five vacancies other than O's in compounds with a gap were 0.2 to 1.1 eV too low; no alloy or metallic compound was checked, and of magnetic compounds only two oxides, whose O vacancies were 0.3 and 0.9 eV too high."}, "notes": ["It is in a supercell of 102 atoms that repeats every 10.8 Å.", "In the compound the chemical potential of Li is at most its element's, and wherever it is lower, the vacancy costs less by as much.", "Only the neutral defect was calculated, though in a crystal with a gap a charged one may cost less.", "The values leave out spin–orbit coupling.", "The remaining notes are on the crystal's structure and ground state.", "In a wide-gap oxide of Ti, V, Nb, Ta, Mo or W, the gap in r²SCAN is typically 0 to 15% below the measured edge of absorption, by our tests.", "With spin–orbit coupling a gap in r²SCAN is usually too narrow, so it needn't be nearer the real one than the gap without."], "caution": "Some of these results are doubtful; see the notes after them.", "structure": {"cell": {"a": 6.219, "c": 36.579}, "sites": [["Li", "12c", 0, 0, 0.1476], ["Ta", "6b", 0, 0, 0], ["Ta", "18e", 0.3586, 0, 0.25], ["O", "12c", 0, 0, 0.0933], ["O", "18e", 0.756, 0, 0.25], ["O", "36f", 0.0575, 0.2872, 0.531]], "relaxed_in": "r²SCAN", "starting_structure": "a calculated one from the Materials Project"}, "values": {"formation_energy_with_its_atom_put_in_its_element_eV": 5.17, "the_same_with_no_atom_moved_eV": 5.58, "element_as": "bcc Li (space group Im-3m)", "change_of_net_moment_muB": null}, "ground_state": {"method": "r²SCAN", "program": "dft", "energy_above_hull_meV_per_atom": 31, "magnetic_order": "none"}, "notes_on_the_results": {"notes": ["Relaxing moves the nearest atoms: 4 O by between 0.01 Å inwards and 0.15 Å outwards.", "It has no moment in this cell, where both spins share an odd number of electrons equally, though a lone vacancy would have at least one unpaired. The crystal's gap in r²SCAN is 3.97 eV, and the vacancy leaves 1.0 holes in the valence band or near it. Electrons or holes crowd the band of so small a cell, and an estimate of that, 0.09 eV, has been taken off the energy.", "Many real oxides, nitrides and halides trap a hole on one or two anions beside a cation's vacancy, and a functional without exact exchange tends to spread it. So such a vacancy's empty levels may lie much deeper in the gap, and nothing here shows that it is a shallow acceptor.", "A learned potential (PET-OMat) gave DFT its first guess. It also pushed the atoms around this vacancy to look for other minima, and the lowest that it reached in that way led DFT to the same energy as another starting structure."]}, "run_times": {"this_property": ["The learned potential PET-OMat, relaxations of a supercell with a vacancy (101 atoms, 1 defect position): 99 s on 16 vCPUs (AMD EPYC).", "r²SCAN relaxation in a fixed cell, 3 runs (5 k-points): from 28 s to 48 s (both of those: 101 atoms, 5 steps) on 16 vCPUs (Intel Xeon), summing to 1.9 min.", "r²SCAN single point, 6 runs (101 atoms): from 17 s (5 k-points) to 2.9 min (5 k-points, spin-polarised) on 16 vCPUs, summing to 6.5 min.", "r²SCAN single point, 2 runs (34 atoms): 7 s (15 k-points) and 16 s (54 k-points) on 4 vCPUs (Intel Xeon 6975P-C).", "Together these used 2.7 vCPU-hours.", "Its runs, timed or not, include those on the perfect crystal, but not any shared ones behind its element's energy."]}}